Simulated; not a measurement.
{"series": "Li on Mg's site in different crystals", "what_changes": "the host, in order of its band gap", "about": "These values are gathered from the members' own records, and the series may have further members that aren't given here. A pair of members is compared in the methods that have both. The methods disagree on it if two put it in opposite orders, each by more than any stated margin, and it's otherwise too close to tell if one is within that margin. Signs are counted likewise. A percentage is null where the mean size is within the margin. Agreement between methods doesn't show that they're right.", "quantities": [{"quantity": "the donor level, at which it stops being positive, in eV below the conduction-band bottom", "methods_and_checks": ["Each member is one guest atom in a supercell at one k-point, corrected for the cell's size, and usually by a larger cell in r²SCAN, which in narrow gaps has four. With VASP its structures were searched for in PBEsol and relaxed in r²SCAN, with rVV10 where that is named. The hybrids HSE06 and DD-RSH-CAM, in our DFT code, start mainly from those and from each other's, and r²SCAN's levels are set against HSE06's band edges, so the three aren't independent. Spin–orbit coupling is left out. Where an element has several sites, members may be on different ones. A value that isn't settled is left out, and the members' own records have further doubts. On 104 measured levels r²SCAN was 14% of the gap off on average, which passed our mark. It missed on 3d metals on a site and in Ge. On 105 measured levels HSE06 was 13% of the gap off on average, which passed our mark. It missed on 3d metals on a site, on interstitials and in Ge. On 98 measured levels DD-RSH-CAM was 16% of the gap off on average, which passed our mark. It missed on 3d metals on a site, on interstitials, in Ge, on single acceptors, on interstitial hydrogen and on 3d metals. The tests of the method as it's run here weren't blind: the calculation, and our rules for which values count, were refined after results on those cases had been seen, though nothing was fitted to them. In earlier blind tests against measurement, all three passed our mark on hydrogen and missed it on single donors, and r²SCAN passed it on 3d metals and missed it on single acceptors. A level in the gap is never negative, so the tally of signs says nothing here."], "members": [{"member": "MgZn7Se8 (F-43m)", "note": "It is (+1/−1) in HSE06 and DD-RSH-CAM. None was found in r²SCAN.", "HSE06": 2.36, "DD-RSH-CAM": 2.78}, {"member": "MgZn3Se4 (P-43m)", "note": "It is (+1/−1) in DD-RSH-CAM. None is counted, though there may be one, in r²SCAN. It isn't settled in HSE06.", "DD-RSH-CAM": 2.79}, {"member": "Mg3CdTe4 (P-43m)", "note": "It is (+1/−1) in HSE06 and DD-RSH-CAM. It isn't settled in r²SCAN+rVV10.", "HSE06": 2.34, "DD-RSH-CAM": 2.66}, {"member": "MgZnSe2 (P-4m2)", "note": "It is (+1/−1) in HSE06 and DD-RSH-CAM. It isn't settled in r²SCAN+rVV10.", "HSE06": 2.49, "DD-RSH-CAM": 2.94}, {"member": "MgZnO2 (Pmc2_1)", "note": "None is counted, though there may be one, in r²SCAN.", "HSE06": 3.36, "DD-RSH-CAM": 4.15}, {"member": "MgO (Fm-3m)", "note": "None is counted, though there may be one, in r²SCAN and HSE06. In DD-RSH-CAM a state came from a start with a further trapped hole, which r²SCAN wasn't given.", "DD-RSH-CAM": 7.08}, {"member": "MgAl2O4 (Fd-3m)", "note": "None is counted, though there may be one, in r²SCAN. In HSE06 and DD-RSH-CAM a state came from a start with a further trapped hole, which r²SCAN wasn't given.", "HSE06": 6.81, "DD-RSH-CAM": 7.33}, {"member": "MgF2 (P4_2/mnm)", "note": "None is counted, though there may be one, in r²SCAN and HSE06.", "DD-RSH-CAM": 10.89}], "agreement": {"margin": 0.05, "HSE06 against DD-RSH-CAM": {"on_each_member's_sign": {"agree": 5, "disagree": 0}, "on_each_pair's_order": {"agree": 9, "disagree": 0, "too_close_to_tell": 1}, "mean_difference": -0.5, "mean_absolute_difference_as_percent_of_the_mean_size": 12.6, "mean_absolute_difference_in_changes_between_members_as_percent_of_their_mean_size": 9.7}}}, {"quantity": "the acceptor level, at which it turns negative, in eV above the valence-band top", "methods_and_checks": ["Each member is one guest atom in a supercell at one k-point, corrected for the cell's size, and usually by a larger cell in r²SCAN, which in narrow gaps has four. With VASP its structures were searched for in PBEsol and relaxed in r²SCAN, with rVV10 where that is named. The hybrids HSE06 and DD-RSH-CAM, in our DFT code, start mainly from those and from each other's, and r²SCAN's levels are set against HSE06's band edges, so the three aren't independent. Spin–orbit coupling is left out. Where an element has several sites, members may be on different ones. A value that isn't settled is left out, and the members' own records have further doubts. On 104 measured levels r²SCAN was 14% of the gap off on average, which passed our mark. It missed on 3d metals on a site and in Ge. On 105 measured levels HSE06 was 13% of the gap off on average, which passed our mark. It missed on 3d metals on a site, on interstitials and in Ge. On 98 measured levels DD-RSH-CAM was 16% of the gap off on average, which passed our mark. It missed on 3d metals on a site, on interstitials, in Ge, on single acceptors, on interstitial hydrogen and on 3d metals. The tests of the method as it's run here weren't blind: the calculation, and our rules for which values count, were refined after results on those cases had been seen, though nothing was fitted to them. In earlier blind tests against measurement, all three passed our mark on hydrogen and missed it on single donors, and r²SCAN passed it on 3d metals and missed it on single acceptors. A level in the gap is never negative, so the tally of signs says nothing here."], "members": [{"member": "MgZn7Se8 (F-43m)", "note": "It is (+1/−1) in HSE06 and DD-RSH-CAM. A hydrogen-like model gives it in r²SCAN.", "r²SCAN": 0.13, "HSE06": 0.14, "DD-RSH-CAM": 0.42}, {"member": "MgZn3Se4 (P-43m)", "note": "It is (+1/−1) in DD-RSH-CAM. It rests on a trapped carrier's orbital in r²SCAN. It isn't settled in HSE06.", "r²SCAN": 0.43, "DD-RSH-CAM": 0.58}, {"member": "Mg3CdTe4 (P-43m)", "note": "It is (+1/−1) in HSE06 and DD-RSH-CAM. It rests on a trapped carrier's orbital in r²SCAN+rVV10.", "r²SCAN+rVV10": 0.58, "HSE06": 0.41, "DD-RSH-CAM": 0.69}, {"member": "MgZnSe2 (P-4m2)", "note": "It is (+1/−1) in HSE06 and DD-RSH-CAM. It rests on a trapped carrier's orbital in r²SCAN+rVV10.", "r²SCAN+rVV10": 0.61, "HSE06": 0.45, "DD-RSH-CAM": 0.81}, {"member": "MgZnO2 (Pmc2_1)", "note": "It rests on a trapped carrier's orbital in r²SCAN.", "r²SCAN": 1.21, "HSE06": 0.78, "DD-RSH-CAM": 2.42}, {"member": "MgO (Fm-3m)", "note": "It rests on a trapped carrier's orbital in r²SCAN. In DD-RSH-CAM a state came from a start with a further trapped hole, which r²SCAN wasn't given.", "r²SCAN": 1.21, "HSE06": 0.38, "DD-RSH-CAM": 1.86}, {"member": "MgAl2O4 (Fd-3m)", "note": "It rests on a trapped carrier's orbital in r²SCAN. In HSE06 and DD-RSH-CAM a state came from a start with a further trapped hole, which r²SCAN wasn't given.", "r²SCAN": 1.86, "HSE06": 0.95, "DD-RSH-CAM": 2.58}, {"member": "MgF2 (P4_2/mnm)", "note": "It rests on a trapped carrier's orbital in r²SCAN.", "r²SCAN": 2.89, "HSE06": 0.92, "DD-RSH-CAM": 4.48}], "agreement": {"margin": 0.05, "all methods": {"on_each_member's_sign": {"agree": 8, "disagree": 0}, "on_each_pair's_order": {"agree": 21, "disagree": 1, "too_close_to_tell": 4}}, "HSE06 against DD-RSH-CAM": {"on_each_member's_sign": {"agree": 7, "disagree": 0}, "on_each_pair's_order": {"agree": 17, "disagree": 1, "too_close_to_tell": 3}, "mean_difference": -1.32, "mean_absolute_difference_as_percent_of_the_mean_size": 69.6, "mean_absolute_difference_in_changes_between_members_as_percent_of_their_mean_size": 78.7}, "r²SCAN against DD-RSH-CAM": {"on_each_member's_sign": {"agree": 6, "disagree": 0}, "on_each_pair's_order": {"agree": 14, "disagree": 0, "too_close_to_tell": 1}, "mean_difference": -0.768, "mean_absolute_difference_as_percent_of_the_mean_size": 37.4, "mean_absolute_difference_in_changes_between_members_as_percent_of_their_mean_size": 37.3}, "r²SCAN+rVV10 against DD-RSH-CAM": {"on_each_member's_sign": {"agree": 2, "disagree": 0}, "on_each_pair's_order": {"agree": 0, "disagree": 0, "too_close_to_tell": 1}, "mean_difference": -0.155, "mean_absolute_difference_as_percent_of_the_mean_size": 20.7, "mean_absolute_difference_in_changes_between_members_as_percent_of_their_mean_size": 75.0}}}, {"quantity": "formation energy from the elements at 0 K, with the Fermi level in mid-gap, in eV", "methods_and_checks": ["The guest comes from its element at 0 K, and any atom that it replaces returns to its own, so no compound limits their chemical potentials. The Fermi level is in the middle of HSE06's gap, and each method has its own lowest charge there. The elements have r²SCAN's structures and magnetic orders in each method, but for weak moments and moves worth under 0.05 eV, and any change that r²SCAN found in a larger supercell is added in each. Unless it's noted otherwise, the r²SCAN and rev-vdW-DF2 values are VASP's, shifted by our DFT code's difference from it on single points in r²SCAN. The HSE06 value comes from the same code and supercells as its levels, with no dispersion forces. The rev-vdW-DF2 value comes from single points in VASP on r²SCAN's structures and spins, at each charge within 0.5 eV of the lowest in r²SCAN. HSE06's and rev-vdW-DF2's formation energies haven't been checked against measurements."], "members": [{"member": "MgZn7Se8 (F-43m)", "r²SCAN": 0.77, "HSE06": 0.77, "rev-vdW-DF2": 0.64}, {"member": "MgZn3Se4 (P-43m)", "r²SCAN": 0.83, "HSE06": 0.83, "rev-vdW-DF2": 0.71}, {"member": "Mg3CdTe4 (P-43m)", "r²SCAN+rVV10": 0.52, "HSE06": 0.49, "rev-vdW-DF2": 0.41}, {"member": "MgZnSe2 (P-4m2)", "r²SCAN+rVV10": 0.92, "HSE06": 0.89, "rev-vdW-DF2": 0.79}, {"member": "MgZnO2 (Pmc2_1)", "r²SCAN": 3.04, "HSE06": 2.98, "rev-vdW-DF2": 2.86}, {"member": "MgO (Fm-3m)", "note": "In DD-RSH-CAM a state came from a start with a further trapped hole, which r²SCAN wasn't given.", "r²SCAN": 1.6, "HSE06": 1.47, "rev-vdW-DF2": 1.47}, {"member": "MgAl2O4 (Fd-3m)", "note": "In HSE06 and DD-RSH-CAM a state came from a start with a further trapped hole, which r²SCAN wasn't given.", "r²SCAN": 1.91, "HSE06": 1.76, "rev-vdW-DF2": 1.75}, {"member": "MgF2 (P4_2/mnm)", "r²SCAN": 3.15, "HSE06": 3.01, "rev-vdW-DF2": 2.98}], "agreement": {"margin": 0.1, "all methods": {"on_each_member's_sign": {"agree": 8, "disagree": 0}, "on_each_pair's_order": {"agree": 25, "disagree": 0, "too_close_to_tell": 3}}, "rev-vdW-DF2 against HSE06": {"on_each_member's_sign": {"agree": 8, "disagree": 0}, "on_each_pair's_order": {"agree": 25, "disagree": 0, "too_close_to_tell": 3}, "mean_difference": -0.0737, "mean_absolute_difference_as_percent_of_the_mean_size": 4.8, "mean_absolute_difference_in_changes_between_members_as_percent_of_their_mean_size": 5.5}, "r²SCAN against HSE06": {"on_each_member's_sign": {"agree": 6, "disagree": 0}, "on_each_pair's_order": {"agree": 13, "disagree": 0, "too_close_to_tell": 2}, "mean_difference": 0.08, "mean_absolute_difference_as_percent_of_the_mean_size": 4.4, "mean_absolute_difference_in_changes_between_members_as_percent_of_their_mean_size": 6.9}, "r²SCAN+rVV10 against HSE06": {"on_each_member's_sign": {"agree": 2, "disagree": 0}, "on_each_pair's_order": {"agree": 1, "disagree": 0}, "mean_difference": 0.03, "mean_absolute_difference_as_percent_of_the_mean_size": 4.3, "mean_absolute_difference_in_changes_between_members_as_percent_of_their_mean_size": 0.0}}}]}